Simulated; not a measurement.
{"material": "amorphous Zn₄₈Sn₃₂Si₂₀ oxide", "family": "amorphous oxide semiconductors", "design": {"base": "Zn", "second": "Sn", "second_percent": 32, "third": "Si", "third_percent": 20, "fourth": null, "fourth_percent": 0}, "nominal_atomic_percent": {"O": 60.32, "Si": 7.94, "Sn": 12.7, "Zn": 19.05}, "method": "One cell of this glass, which learned potentials quenched from the melt and DFT then relaxed. One cell's values scatter about the glass's. Springs kept the hot anions from pairing. So fast a quench leaves more disorder than a real glass has, and the composition may really crystallise or unmix. VASP then calculated the cells in r²SCAN+rVV10 at one k-point, without spin. A cell counts as relaxed if no force is over 0.15 eV/Å. A learned potential proposes how the ions follow a strain or a field, and directions in which it slides are pinned. That can leave one cell's modulus a fifth too high. The moduli are Voigt's averages, an upper bound. Neighbours are counted within 1.32 times the cation's usual distance to its three nearest anions, and their means are over the cations. The mean bond length averages each kind of bond's median. The formation energy is from the elements' crystals and molecules, whose runs had their own cutoff and k-meshes, with no correction. The electrons' responses are plain r²SCAN's. The spectrum is of independent electrons on a finer mesh, with the empty bands raised by HSE06's shift. Tauc's line is fitted where α is 30,000 to 200,000 per cm, and no gap is given where it ends well below the cells' lowest transitions. The index is at 633 nm, from ε∞ in a finite field, with that spectrum's dispersion.", "check_against_measurements": {"summary": "Against measurements on dense films and bulk glasses of oxides and oxynitrides, this method's mean error, and its root-mean-square error in a change, were: density 1% low and 5% (45 cases); Young's modulus 18% low and 21% (29 cases); index 1% high and 3% (34 cases); dielectric constant κ 3% low and 37% (76 cases); Tauc gap 13% low and 23% (31 cases, and 1 with no value). Over amorphous materials of all sorts, they were 1% high and 2% for 50 bond lengths, and 1% high and 13% for 53 coordination numbers. No formation energy or thermal conductivity was compared.", "properties": {"density": {"bar": "met", "least_change_taken_as_resolved": "12%"}, "Young's modulus": {"bar": "missed, with an error in a change of 21% (23% among films), against a bar of 11% and 64% for predicting no change", "least_change_taken_as_resolved": "26%"}, "refractive index": {"bar": "missed, with an error in a change of 4.1% among films, against a bar of 3.5% and 19% for predicting no change", "least_change_taken_as_resolved": "7%"}, "dielectric constant κ": {"bar": "missed, with an error in a change of 37% (45% among films), against a bar of 15% and 90% for predicting no change", "least_change_taken_as_resolved": "57%"}, "mean bond length": {"bar": "missed, with an error in a change of 2.7% among films, against a bar of 2% and 22% for predicting no change", "least_change_taken_as_resolved": "4%"}, "mean coordination number": {"bar": "missed, with an error in a change of 13% (15% among films), against a bar of 10% and 69% for predicting no change", "least_change_taken_as_resolved": "17%"}}}, "atoms_in_the_cell": {"O": 61, "Si": 8, "Sn": 13, "Zn": 19}, "density_g_per_cm3": 5.147, "youngs_modulus_gpa": 88.7, "mean_coordination": 4.65, "mean_bond_length_angstrom": 1.945, "formation_energy_ev_per_atom": -1.968, "bulk_modulus_gpa": 75.745, "shear_modulus_gpa": 33.989, "failures": [], "structure_from_the_learned_potential": {"cubic_cell_side_angstrom": 10.92, "positions_angstrom": {"O": [[2.617, 9.57, 8.138], [2.23, 2.199, 4.196], [1.698, 7.797, 4.977], [2.88, 1.662, 9.695], [0.121, 3.24, 1.212], [10.818, 8.216, 7.283], [7.875, 2.72, 2.165], [4.039, 4.396, 6.214], [9.746, 0.793, 3.932], [1.373, 6.024, 7.934], [6.96, 4.888, 6.533], [7.176, 0.191, 10.291], [5.858, 2.613, 8.082], [5.226, 6.796, 7.274], [9.291, 0.661, 1.071], [1.498, 3.335, 7.707], [10.397, 1.571, 6.527], [10.481, 6.613, 1.077], [2.158, 7.506, 2.354], [8.177, 7.196, 7.151], [4.192, 0.035, 3.935], [1.14, 4.345, 10.004], [6.019, 4.436, 1.481], [2.784, 5.454, 4.028], [8.158, 2.833, 5.513], [8.411, 5.776, 3.748], [1.153, 8.154, 10.342], [3.671, 7.485, 9.57], [3.556, 4.635, 8.942], [5.596, 9.873, 8.641], [5.192, 1.266, 1.514], [5.049, 8.889, 2.623], [0.812, 0.718, 10.908], [3.127, 9.903, 0.565], [4.647, 3.522, 3.849], [7.032, 2.638, 10.782], [7.106, 8.335, 4.652], [10.053, 9.973, 9.809], [9.661, 1.689, 9.578], [1.264, 10.566, 5.249], [5.995, 8.958, 0.214], [7.069, 7.152, 1.923], [10.029, 8.631, 3.724], [7.281, 10.537, 2.765], [5.411, 5.962, 4.464], [4.56, 6.934, 1.035], [4.651, 9.226, 6.006], [9.101, 8.778, 1.315], [0.286, 6.054, 3.557], [9.668, 6.543, 9.405], [9.294, 9.941, 6.06], [8.661, 3.516, 8.121], [9.688, 4.904, 6.325], [8.508, 4.828, 0.508], [7.709, 0.603, 7.637], [6.278, 5.337, 9.354], [7.852, 8.606, 9.357], [6.615, 0.463, 5.309], [2.83, 3.394, 1.476], [10.812, 3.226, 3.881], [3.887, 1.111, 6.526]], "Si": [[4.2, 4.853, 4.668], [8.355, 4.002, 6.58], [6.685, 9.617, 9.837], [1.934, 4.673, 8.581], [1.735, 6.762, 3.723], [10.146, 0.475, 10.579], [7.426, 3.798, 0.96], [5.776, 7.986, 1.497]], "Sn": [[2.797, 7.964, 0.554], [6.705, 6.875, 5.858], [9.276, 7.147, 2.573], [5.286, 4.553, 7.769], [7.135, 0.947, 1.305], [10.063, 8.096, 10.631], [0.537, 1.522, 4.862], [7.623, 2.003, 9.016], [1.669, 2.606, 0.088], [4.331, 8.514, 7.882], [8.557, 0.863, 5.744], [5.905, 9.843, 4.245], [0.075, 8.958, 5.428]], "Zn": [[10.4, 4.888, 0.228], [7.753, 6.507, 9.021], [2.999, 2.058, 7.844], [4.073, 10.669, 2.01], [5.721, 0.706, 7.084], [2.421, 10.664, 9.84], [9.219, 10.163, 2.758], [4.08, 1.863, 4.686], [1.509, 7.938, 8.417], [10.583, 2.677, 8.069], [4.753, 5.974, 10.265], [9.996, 4.841, 4.43], [1.627, 3.69, 2.992], [10.26, 6.327, 7.514], [6.609, 5.55, 2.965], [4.657, 3.073, 1.909], [9.78, 2.339, 2.413], [8.868, 9.032, 7.685], [3.123, 10.327, 5.603]]}}, "structure_relaxed_by_dft": {"cubic_cell_side_angstrom": 10.875, "positions_angstrom": {"O": [[2.659, 9.565, 8.086], [2.189, 2.336, 4.216], [1.559, 7.656, 4.969], [2.838, 1.723, 9.642], [0.032, 3.294, 1.146], [10.786, 8.236, 7.273], [7.746, 2.734, 2.15], [4.083, 4.339, 6.211], [9.692, 0.729, 3.927], [1.43, 6.057, 7.866], [7.022, 4.872, 6.549], [7.154, 0.15, 10.265], [5.885, 2.585, 8.037], [5.31, 6.767, 7.215], [9.235, 0.695, 1.086], [1.506, 3.372, 7.674], [10.385, 1.513, 6.514], [10.278, 6.657, 1.209], [2.107, 7.572, 2.358], [8.231, 7.188, 7.141], [4.136, 0.057, 3.919], [1.174, 4.427, 9.979], [5.904, 4.416, 1.397], [3.053, 5.624, 4.028], [8.137, 2.794, 5.515], [8.343, 5.809, 3.836], [1.09, 8.031, 10.315], [3.655, 7.439, 9.511], [3.585, 4.621, 8.911], [5.637, 9.765, 8.58], [5.107, 1.251, 1.454], [4.972, 8.836, 2.625], [0.832, 0.733, 0.074], [3.1, 9.852, 0.531], [4.715, 3.499, 3.841], [6.999, 2.612, 10.694], [7.109, 8.308, 4.548], [10.046, 9.941, 9.801], [9.666, 1.681, 9.546], [1.245, 10.505, 5.144], [5.93, 8.85, 0.203], [6.925, 7.031, 1.923], [9.981, 8.527, 3.652], [7.205, 10.508, 2.77], [5.561, 5.876, 4.498], [4.453, 6.854, 1.044], [4.609, 9.151, 5.941], [8.858, 8.834, 1.255], [0.636, 5.62, 3.427], [9.678, 6.452, 9.419], [9.208, 9.843, 6.002], [8.695, 3.499, 8.099], [9.72, 4.888, 6.274], [8.409, 4.855, 0.53], [7.737, 0.538, 7.628], [6.279, 5.301, 9.357], [7.88, 8.524, 9.382], [6.576, 0.443, 5.314], [2.752, 3.407, 1.505], [10.609, 3.148, 3.852], [3.87, 1.104, 6.508]], "Si": [[4.298, 4.835, 4.681], [8.397, 3.975, 6.553], [6.677, 9.528, 9.823], [1.959, 4.709, 8.548], [1.831, 6.69, 3.688], [10.134, 0.488, 10.576], [7.329, 3.79, 0.902], [5.653, 7.911, 1.497]], "Sn": [[2.739, 7.922, 0.532], [6.829, 6.834, 5.795], [8.906, 7.243, 2.54], [5.336, 4.545, 7.744], [7.051, 0.938, 1.297], [9.957, 8.071, 10.624], [0.522, 1.532, 4.812], [7.643, 1.972, 8.96], [1.619, 2.655, 0.092], [4.342, 8.434, 7.826], [8.525, 0.827, 5.713], [5.841, 9.804, 4.233], [0.036, 8.916, 5.374]], "Zn": [[10.313, 4.974, 0.192], [7.758, 6.441, 8.98], [3.025, 2.129, 7.794], [3.985, 10.627, 2.009], [5.705, 0.697, 7.076], [2.482, 10.685, 9.778], [9.176, 10.144, 2.735], [4.032, 1.879, 4.669], [1.505, 7.97, 8.391], [10.595, 2.654, 8.034], [4.705, 5.876, 10.257], [10.005, 4.887, 4.361], [1.455, 3.815, 2.947], [10.277, 6.315, 7.49], [6.586, 5.34, 2.963], [4.564, 3.045, 1.909], [9.664, 2.358, 2.351], [8.885, 9.052, 7.715], [3.079, 10.299, 5.629]]}}, "run_times": ["melt and quench on the learned potential PET-MAD-S 1.6 (with VASP's single points, to correct its pressure), 6 runs (98 to 103 atoms): 3,395 to 6,950 s each on 16 vCPUs (AMD EPYC).", "r²SCAN+rVV10 relaxation in VASP, 6 runs (98 to 103 atoms): 519 to 2,279 s each on 16 vCPUs (AMD EPYC).", "r²SCAN response to a field in VASP, 4 runs (98 to 101 atoms): 2,668 to 3,731 s each on 16 vCPUs (AMD EPYC).", "r²SCAN+rVV10 force constants in VASP, 4 runs (98 to 101 atoms): 1,693 to 2,226 s each on 16 vCPUs (AMD EPYC).", "r²SCAN+rVV10 elastic constants in VASP, 6 runs (98 to 103 atoms): 2,347 to 4,544 s each on 16 vCPUs (AMD EPYC, Intel Xeon).", "HSE06 levels in VASP, 4 runs (98 to 101 atoms): 136 to 364 s each on 16 vCPUs (AMD EPYC, Intel Xeon).", "r²SCAN optical spectrum in VASP, 4 runs (98 to 101 atoms): 1,430 to 1,904 s each on 16 vCPUs (AMD EPYC, Intel Xeon)."]}